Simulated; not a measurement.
{"material": "amorphous B₀.₉Al₀.₁O₁.₅ on Ge", "family": "amorphous insulators on silicon, germanium and other cubic channels", "design": {"channel": "Ge", "host": "B", "guest": "Al", "share": 0.1, "nitrogen": 0}, "what": "one periodic stack of amorphous B₀.₉Al₀.₁O₁.₅ and Ge(001), with two interfaces", "formula": "Al6B58Ge88O112", "method": "A stack is periodic, with two abrupt interfaces on Ge(001), and has no native oxide, interlayer, hydrogen or fixed charge. The insulator has just enough extra anions to take the electrons of the faces' cut bonds. The insulator was melted and quenched between the faces by the learned potential PET-MAD, with every mass set to 25 u, under restraints that keep the channel whole, its back bonds free of anions, the anions apart and the film unpolarised. Then r²SCAN relaxed it for up to about eight steps at one k-point, with the channel's inner planes held, and lined up the two sides by the potentials at their atoms. The insulator's edges are medians over 6 cells of the glass alone, which PET-MAD quenched and r²SCAN relaxed. They are from PBE0 with 1/ε∞ of exact exchange, in one snapshot of PET-MAD's zero-point and 300 K vibrations. The channel's edges are HSE06's at r²SCAN's lattice, with the valence edge raised as spin–orbit coupling raises r²SCAN's. The code is our DFT code, but for the channel's lattice and spin–orbit shift and the glass's ε∞, which are VASP's.", "check_against_measurements": {"summary": "This method failed its check, against internal photoemission from one group on 12 channels and photoemission from seven groups on silicon. Between channels, a change in the insulator's conduction edge over the channel's valence edge was 0.68 eV off (root mean square), where 0.5 was allowed and predicting no change gives 0.70. A change of insulator was 0.69 eV off for electrons, against 0.64, and 0.87 for holes, against 0.92. Without silica, both were about twice as far off as predicting no change. Against internal photoemission, the conduction edges of insulators other than silica lay 0.5 eV too low on silicon, on average, and 0.5 eV too high on germanium. Barriers for holes were 0.7 eV too high on average, and Al₂O₃'s and HfO₂'s on silicon 0.9 to 2.3 eV too high. Nine of the alloy channels weren't compared, SiGe among them. The channel's gap, which the barrier for electrons subtracts, is unchecked, as are the density, the permittivity and the bonds.", "properties": {}}, "caveats": ["The potential feels no long-range field, and it sets where the ions near the interface end up, and so the interface's dipole. Melting eight pairs again in r²SCAN moved their mean barriers by up to 0.7 eV, and the standard errors leave that out.", "A stack has a gap if r²SCAN gives it over 0.3 eV at its one k-point. The others are averaged in, and the mean is unsound if they are the majority.", "By our own rule, a cell is partly crystallised if its cations' strongest Bragg peak is over half a perfect crystal's. Glassy ones have 0.15 to 0.4 of it, and some lie between.", "The hybrid's gaps of these glasses can miss those of real films by about 2 eV either way. Silica's is 9.9 eV against a measured 8.9 (Afanas'ev and Stesmans, 2000)."], "this_stack": {"electron_barrier_ev": 5.506, "hole_barrier_ev": 3.908, "r2scan_gap_at_one_k_point_ev": 0.191}, "mean_of_all_stacks": {"electron_barrier_ev": 5.152, "hole_barrier_ev": 4.262, "percent_with_a_gap": 50.0}, "partly_crystallised": false, "strongest_bragg_peak_of_the_cations": 0.183, "mean_atom_of_the_channel_faces": {"bonds_to_insulator_anions": 1.938, "bonds_to_insulator_cations": 0.0, "bonds_along_the_face": 0.0, "share_with_under_four_bonds": 0.062}, "largest_force_left_ev_angstrom": 0.233, "quench_ps": 13.8, "structure_from_learned_potential": {"lattice_angstrom": [[11.361, 0.0, 0.0], [0.0, 11.361, 0.0], [0.0, 0.0, 34.929]], "sites_fractional": [["Ge", 0.999, 0.9896, 0.4], ["Ge", 0.2656, 0.2745, 0.3964], ["Ge", 0.0097, 0.5111, 0.4006], ["Ge", 0.3025, 0.8094, 0.4095], ["Ge", 0.5307, 0.0217, 0.4062], ["Ge", 0.7392, 0.2344, 0.4048], ["Ge", 0.4733, 0.4739, 0.4057], ["Ge", 0.7949, 0.7711, 0.4098], ["Ge", 0.1324, 0.3893, 0.3592], ["Ge", 0.3807, 0.1211, 0.3652], ["Ge", 0.1373, 0.865, 0.3652], ["Ge", 0.3719, 0.6358, 0.3697], ["Ge", 0.6229, 0.3738, 0.3659], ["Ge", 0.8816, 0.1311, 0.3639], ["Ge", 0.6348, 0.8689, 0.3694], ["Ge", 0.8759, 0.628, 0.3632], ["Ge", 0.0036, 0.2558, 0.3243], ["Ge", 0.2501, 0.0002, 0.3252], ["Ge", 0.0027, 0.7522, 0.3243], ["Ge", 0.2601, 0.5138, 0.3236], ["Ge", 0.5018, 0.2489, 0.3248], ["Ge", 0.7524, 0.0003, 0.3263], ["Ge", 0.5039, 0.7497, 0.3276], ["Ge", 0.7471, 0.5005, 0.3259], ["Ge", 0.125, 0.125, 0.2846], ["Ge", 0.375, 0.375, 0.2846], ["Ge", 0.125, 0.625, 0.2846], ["Ge", 0.375, 0.875, 0.2846], ["Ge", 0.625, 0.125, 0.2846], ["Ge", 0.875, 0.375, 0.2846], ["Ge", 0.625, 0.625, 0.2846], ["Ge", 0.875, 0.875, 0.2846], ["Ge", 0.0, 0.0, 0.2439], ["Ge", 0.25, 0.25, 0.2439], ["Ge", 0.0, 0.5, 0.2439], ["Ge", 0.25, 0.75, 0.2439], ["Ge", 0.5, 0.0, 0.2439], ["Ge", 0.75, 0.25, 0.2439], ["Ge", 0.5, 0.5, 0.2439], ["Ge", 0.75, 0.75, 0.2439], ["Ge", 0.125, 0.375, 0.2033], ["Ge", 0.375, 0.125, 0.2033], ["Ge", 0.125, 0.875, 0.2033], ["Ge", 0.375, 0.625, 0.2033], ["Ge", 0.625, 0.375, 0.2033], ["Ge", 0.875, 0.125, 0.2033], ["Ge", 0.625, 0.875, 0.2033], ["Ge", 0.875, 0.625, 0.2033], ["Ge", 0.0, 0.25, 0.1626], ["Ge", 0.25, 0.0, 0.1626], ["Ge", 0.0, 0.75, 0.1626], ["Ge", 0.25, 0.5, 0.1626], ["Ge", 0.5, 0.25, 0.1626], ["Ge", 0.75, 0.0, 0.1626], ["Ge", 0.5, 0.75, 0.1626], ["Ge", 0.75, 0.5, 0.1626], ["Ge", 0.125, 0.125, 0.122], ["Ge", 0.375, 0.375, 0.122], ["Ge", 0.125, 0.625, 0.122], ["Ge", 0.375, 0.875, 0.122], ["Ge", 0.625, 0.125, 0.122], ["Ge", 0.875, 0.375, 0.122], ["Ge", 0.625, 0.625, 0.122], ["Ge", 0.875, 0.875, 0.122], ["Ge", 0.002, 0.9992, 0.0776], ["Ge", 0.2515, 0.2459, 0.0801], ["Ge", 0.9953, 0.5062, 0.083], ["Ge", 0.2522, 0.7517, 0.082], ["Ge", 0.504, 0.9985, 0.0805], ["Ge", 0.7542, 0.2448, 0.0814], ["Ge", 0.5044, 0.4979, 0.0807], ["Ge", 0.7524, 0.7531, 0.0782], ["Ge", 0.1188, 0.3793, 0.0458], ["Ge", 0.383, 0.1223, 0.039], ["Ge", 0.1313, 0.8671, 0.0379], ["Ge", 0.3889, 0.6371, 0.043], ["Ge", 0.6281, 0.3663, 0.0416], ["Ge", 0.8788, 0.1321, 0.0367], ["Ge", 0.6309, 0.8821, 0.0367], ["Ge", 0.8847, 0.6299, 0.0378], ["Ge", 0.9757, 0.2975, 0.0009], ["Ge", 0.2826, 0.9714, 0.0004], ["Ge", 0.0486, 0.7098, 0.995], ["Ge", 0.2487, 0.5107, 0.0132], ["Ge", 0.5266, 0.2276, 0.9974], ["Ge", 0.7371, 0.026, 0.9948], ["Ge", 0.4909, 0.7712, 0.9962], ["Ge", 0.7624, 0.486, 0.0046], ["O", 0.8077, 0.8354, 0.5778], ["O", 0.6288, 0.1261, 0.9772], ["O", 0.3649, 0.3697, 0.4212], ["O", 0.3566, 0.4283, 0.7463], ["B", 0.3954, 0.6516, 0.8645], ["O", 0.2435, 0.0737, 0.5422], ["O", 0.4175, 0.4762, 0.8083], ["O", 0.9219, 0.1293, 0.9432], ["B", 0.7866, 0.9436, 0.5798], ["B", 0.8046, 0.654, 0.4874], ["B", 0.0762, 0.6935, 0.6128], ["O", 0.0282, 0.0506, 0.8407], ["B", 0.196, 0.5735, 0.8884], ["O", 0.8625, 0.6925, 0.8715], ["B", 0.4651, 0.462, 0.844], ["O", 0.3069, 0.6289, 0.5189], ["O", 0.7415, 0.8143, 0.7604], ["B", 0.4987, 0.9581, 0.4895], ["O", 0.2553, 0.4274, 0.5111], ["Al", 0.6966, 0.4299, 0.6061], ["B", 0.0329, 0.1755, 0.938], ["O", 0.5105, 0.6964, 0.6601], ["B", 0.5854, 0.759, 0.5064], ["B", 0.879, 0.4616, 0.746], ["O", 0.1275, 0.0418, 0.7214], ["B", 0.6366, 0.6031, 0.5546], ["Al", 0.7194, 0.6487, 0.7521], ["O", 0.8689, 0.6666, 0.519], ["O", 0.8673, 0.3937, 0.9807], ["B", 0.1332, 0.1186, 0.553], ["O", 0.9408, 0.2264, 0.5959], ["B", 0.1771, 0.8353, 0.6567], ["B", 0.3673, 0.3965, 0.7834], ["O", 0.6458, 0.8879, 0.8165], ["B", 0.9249, 0.7306, 0.841], ["B", 0.3461, 0.37, 0.5295], ["B", 0.0776, 0.1412, 0.8194], ["B", 0.7593, 0.7227, 0.8897], ["O", 0.4085, 0.9773, 0.5988], ["B", 0.9212, 0.2925, 0.792], ["O", 0.382, 0.8703, 0.9782], ["O", 0.1128, 0.8197, 0.89], ["B", 0.1225, 0.1606, 0.7273], ["O", 0.0171, 0.2378, 0.8075], ["B", 0.2164, 0.9658, 0.7137], ["Al", 0.3256, 0.137, 0.5031], ["O", 0.537, 0.9804, 0.7194], ["O", 0.0196, 0.6669, 0.828], ["Al", 0.815, 0.2026, 0.5692], ["O", 0.3254, 0.6143, 0.6433], ["O", 0.3378, 0.6401, 0.7399], ["O", 0.6304, 0.1334, 0.42], ["O", 0.8712, 0.1792, 0.5231], ["O", 0.1769, 0.647, 0.5968], ["O", 0.9107, 0.9855, 0.8938], ["O", 0.7338, 0.654, 0.9209], ["O", 0.1588, 0.6026, 0.9836], ["B", 0.3622, 0.9376, 0.6316], ["O", 0.3729, 0.6826, 0.5808], ["B", 0.2846, 0.6918, 0.7702], ["B", 0.293, 0.6501, 0.608], ["B", 0.6395, 0.9328, 0.7063], ["O", 0.8388, 0.1342, 0.8544], ["B", 0.2043, 0.8881, 0.8774], ["B", 0.6107, 0.5821, 0.469], ["O", 0.4231, 0.9592, 0.6644], ["O", 0.5498, 0.5267, 0.5455], ["O", 0.4642, 0.2852, 0.9542], ["B", 0.3794, 0.3696, 0.9588], ["O", 0.4857, 0.9723, 0.4513], ["O", 0.0534, 0.8088, 0.7787], ["B", 0.4352, 0.2625, 0.867], ["O", 0.142, 0.2107, 0.4203], ["O", 0.1824, 0.6465, 0.7861], ["B", 0.67, 0.7932, 0.7945], ["B", 0.9772, 0.2098, 0.6775], ["O", 0.6353, 0.7145, 0.5387], ["O", 0.1093, 0.1278, 0.912], ["O", 0.6153, 0.0009, 0.8717], ["O", 0.3212, 0.2818, 0.8789], ["B", 0.9275, 0.0579, 0.8623], ["O", 0.0648, 0.268, 0.9601], ["O", 0.983, 0.3059, 0.4824], ["O", 0.2567, 0.876, 0.6298], ["O", 0.5603, 0.7284, 0.9526], ["O", 0.3179, 0.4206, 0.93], ["O", 0.0851, 0.637, 0.4183], ["O", 0.1884, 0.8646, 0.6944], ["O", 0.2125, 0.0482, 0.9631], ["B", 0.1567, 0.651, 0.4501], ["B", 0.2428, 0.2152, 0.7842], ["O", 0.8125, 0.7375, 0.4583], ["B", 0.6514, 0.6492, 0.9491], ["B", 0.4258, 0.6119, 0.6649], ["O", 0.2859, 0.6505, 0.881], ["O", 0.6414, 0.6799, 0.7951], ["B", 0.2385, 0.5431, 0.5046], ["O", 0.9026, 0.9469, 0.7648], ["B", 0.4277, 0.9734, 0.7027], ["B", 0.3741, 0.5317, 0.727], ["O", 0.7212, 0.3159, 0.5754], ["O", 0.8404, 0.5652, 0.7607], ["O", 0.1937, 0.1354, 0.8097], ["B", 0.0815, 0.7335, 0.9153], ["B", 0.7974, 0.9209, 0.7485], ["O", 0.6454, 0.8383, 0.6827], ["B", 0.0864, 0.7075, 0.7981], ["O", 0.6851, 0.8087, 0.8788], ["O", 0.424, 0.7496, 0.8443], ["B", 0.1554, 0.1132, 0.4439], ["O", 0.3299, 0.9915, 0.7244], ["O", 0.0864, 0.7662, 0.6446], ["O", 0.649, 0.1651, 0.8293], ["O", 0.3836, 0.2695, 0.5132], ["O", 0.7303, 0.58, 0.579], ["B", 0.2809, 0.3838, 0.8945], ["O", 0.2324, 0.744, 0.4501], ["O", 0.2055, 0.2217, 0.7475], ["O", 0.9204, 0.433, 0.4322], ["O", 0.3301, 0.2892, 0.7967], ["O", 0.8076, 0.2545, 0.7986], ["B", 0.9732, 0.2214, 0.5113], ["O", 0.3551, 0.407, 0.995], ["O", 0.4337, 0.026, 0.5144], ["O", 0.2495, 0.8707, 0.8415], ["O", 0.2583, 0.0962, 0.4615], ["O", 0.389, 0.4088, 0.5637], ["O", 0.723, 0.5627, 0.4817], ["O", 0.3337, 0.7911, 0.7856], ["B", 0.3272, 0.7147, 0.5452], ["B", 0.1925, 0.0488, 0.9246], ["B", 0.4932, 0.4588, 0.5742], ["O", 0.7972, 0.9656, 0.9516], ["O", 0.5544, 0.4992, 0.4477], ["O", 0.9723, 0.6685, 0.5965], ["O", 0.0992, 0.093, 0.5889], ["B", 0.9526, 0.8649, 0.7891], ["O", 0.5433, 0.4508, 0.6086], ["Al", 0.8511, 0.6851, 0.5684], ["O", 0.2478, 0.9773, 0.8991], ["B", 0.9036, 0.3361, 0.4555], ["O", 0.6584, 0.5592, 0.9752], ["O", 0.1003, 0.6169, 0.907], ["B", 0.5825, 0.1062, 0.8558], ["O", 0.8045, 0.2699, 0.4486], ["O", 0.7439, 0.982, 0.7207], ["O", 0.1524, 0.5677, 0.4775], ["O", 0.8931, 0.8322, 0.8217], ["O", 0.0312, 0.2223, 0.7123], ["O", 0.0642, 0.0331, 0.444], ["B", 0.6008, 0.7241, 0.6849], ["O", 0.4701, 0.5573, 0.8679], ["O", 0.0838, 0.1851, 0.5248], ["B", 0.3351, 0.8075, 0.8246], ["O", 0.4772, 0.1507, 0.8674], ["O", 0.8627, 0.4394, 0.7084], ["O", 0.5054, 0.3552, 0.8564], ["B", 0.65, 0.898, 0.8557], ["O", 0.3132, 0.8278, 0.5356], ["O", 0.5573, 0.6906, 0.4752], ["O", 0.873, 0.905, 0.4107], ["O", 0.4295, 0.5273, 0.6929], ["B", 0.8754, 0.0248, 0.9289], ["Al", 0.3486, 0.9612, 0.5547], ["B", 0.7672, 0.1832, 0.827], ["O", 0.0247, 0.7673, 0.9485], ["O", 0.7714, 0.4358, 0.6487], ["B", 0.8354, 0.3809, 0.6753], ["O", 0.7664, 0.0518, 0.5811], ["O", 0.8764, 0.2678, 0.6692], ["O", 0.6464, 0.6462, 0.7095], ["O", 0.2039, 0.4576, 0.8765], ["B", 0.0191, 0.1563, 0.6117], ["O", 0.0334, 0.1413, 0.6504], ["O", 0.5699, 0.8772, 0.5061], ["O", 0.9406, 0.3861, 0.7694]]}, "structure_after_r2scan": {"lattice_angstrom": [[11.361, 0.0, 0.0], [0.0, 11.361, 0.0], [0.0, 0.0, 34.929]], "sites_fractional": [["Ge", 0.9925, 0.9806, 0.4025], ["Ge", 0.2567, 0.2661, 0.3969], ["Ge", 0.0022, 0.5034, 0.4015], ["Ge", 0.3034, 0.8032, 0.4188], ["Ge", 0.5271, 0.0276, 0.4077], ["Ge", 0.7438, 0.2349, 0.4047], ["Ge", 0.4625, 0.4637, 0.4064], ["Ge", 0.7846, 0.7653, 0.4096], ["Ge", 0.1272, 0.3853, 0.3598], ["Ge", 0.378, 0.1192, 0.365], ["Ge", 0.1404, 0.858, 0.3677], ["Ge", 0.365, 0.6356, 0.3702], ["Ge", 0.6213, 0.3733, 0.3656], ["Ge", 0.8815, 0.1253, 0.3633], ["Ge", 0.6277, 0.869, 0.3709], ["Ge", 0.872, 0.6237, 0.3637], ["Ge", 0.0018, 0.2522, 0.324], ["Ge", 0.2472, 0.9956, 0.3259], ["Ge", 0.0019, 0.7511, 0.326], ["Ge", 0.2569, 0.5109, 0.3245], ["Ge", 0.5, 0.2473, 0.3251], ["Ge", 0.7484, 0.9971, 0.327], ["Ge", 0.5005, 0.7475, 0.3279], ["Ge", 0.745, 0.4993, 0.3253], ["Ge", 0.125, 0.125, 0.2846], ["Ge", 0.375, 0.375, 0.2846], ["Ge", 0.125, 0.625, 0.2846], ["Ge", 0.375, 0.875, 0.2846], ["Ge", 0.625, 0.125, 0.2846], ["Ge", 0.875, 0.375, 0.2846], ["Ge", 0.625, 0.625, 0.2846], ["Ge", 0.875, 0.875, 0.2846], ["Ge", 0.0, 0.0, 0.2439], ["Ge", 0.25, 0.25, 0.2439], ["Ge", 0.0, 0.5, 0.2439], ["Ge", 0.25, 0.75, 0.2439], ["Ge", 0.5, 0.0, 0.2439], ["Ge", 0.75, 0.25, 0.2439], ["Ge", 0.5, 0.5, 0.2439], ["Ge", 0.75, 0.75, 0.2439], ["Ge", 0.125, 0.375, 0.2033], ["Ge", 0.375, 0.125, 0.2033], ["Ge", 0.125, 0.875, 0.2033], ["Ge", 0.375, 0.625, 0.2033], ["Ge", 0.625, 0.375, 0.2033], ["Ge", 0.875, 0.125, 0.2033], ["Ge", 0.625, 0.875, 0.2033], ["Ge", 0.875, 0.625, 0.2033], ["Ge", 0.0, 0.25, 0.1626], ["Ge", 0.25, 0.0, 0.1626], ["Ge", 0.0, 0.75, 0.1626], ["Ge", 0.25, 0.5, 0.1626], ["Ge", 0.5, 0.25, 0.1626], ["Ge", 0.75, 0.0, 0.1626], ["Ge", 0.5, 0.75, 0.1626], ["Ge", 0.75, 0.5, 0.1626], ["Ge", 0.125, 0.125, 0.122], ["Ge", 0.375, 0.375, 0.122], ["Ge", 0.125, 0.625, 0.122], ["Ge", 0.375, 0.875, 0.122], ["Ge", 0.625, 0.125, 0.122], ["Ge", 0.875, 0.375, 0.122], ["Ge", 0.625, 0.625, 0.122], ["Ge", 0.875, 0.875, 0.122], ["Ge", 0.9993, 0.0008, 0.079], ["Ge", 0.2485, 0.2479, 0.0809], ["Ge", 0.9974, 0.5023, 0.0832], ["Ge", 0.2483, 0.7556, 0.0834], ["Ge", 0.5016, 0.9988, 0.0821], ["Ge", 0.7513, 0.2462, 0.0822], ["Ge", 0.5025, 0.4988, 0.0821], ["Ge", 0.7525, 0.7515, 0.0798], ["Ge", 0.116, 0.375, 0.0433], ["Ge", 0.3783, 0.1227, 0.0414], ["Ge", 0.1274, 0.8716, 0.0392], ["Ge", 0.3831, 0.6378, 0.0461], ["Ge", 0.6229, 0.3668, 0.0428], ["Ge", 0.873, 0.1295, 0.0379], ["Ge", 0.625, 0.877, 0.0397], ["Ge", 0.8828, 0.6268, 0.0397], ["Ge", 0.9669, 0.29, 0.0002], ["Ge", 0.2792, 0.9752, 0.0027], ["Ge", 0.0427, 0.7131, 0.9991], ["Ge", 0.2451, 0.5159, 0.0149], ["Ge", 0.5186, 0.2274, 0.0006], ["Ge", 0.7249, 0.023, 0.9996], ["Ge", 0.482, 0.7694, 0.0004], ["Ge", 0.7605, 0.484, 0.0074], ["O", 0.7598, 0.8408, 0.5752], ["O", 0.6211, 0.126, 0.9814], ["O", 0.3565, 0.3594, 0.4219], ["O", 0.3387, 0.4028, 0.7581], ["B", 0.3514, 0.6309, 0.8765], ["O", 0.2135, 0.0247, 0.5419], ["O", 0.3816, 0.4606, 0.8213], ["O", 0.8866, 0.1175, 0.9418], ["B", 0.7356, 0.9483, 0.5728], ["B", 0.7751, 0.6491, 0.4888], ["B", 0.0195, 0.6873, 0.6161], ["O", 0.9754, 0.0328, 0.8427], ["B", 0.1465, 0.5558, 0.8983], ["O", 0.8288, 0.6785, 0.8729], ["B", 0.4212, 0.4422, 0.8578], ["O", 0.2432, 0.5956, 0.5254], ["O", 0.6887, 0.7719, 0.7657], ["B", 0.4817, 0.9564, 0.4873], ["O", 0.2459, 0.3906, 0.5094], ["Al", 0.6746, 0.435, 0.6045], ["B", 0.0032, 0.1486, 0.9385], ["O", 0.4349, 0.656, 0.6693], ["B", 0.5464, 0.746, 0.5015], ["B", 0.8142, 0.4373, 0.7463], ["O", 0.0793, 0.0734, 0.7213], ["B", 0.5891, 0.6055, 0.5543], ["Al", 0.6474, 0.608, 0.7617], ["O", 0.8365, 0.6723, 0.5202], ["O", 0.86, 0.3901, 0.9819], ["B", 0.1187, 0.0936, 0.5552], ["O", 0.9009, 0.1703, 0.6019], ["B", 0.1205, 0.8357, 0.6575], ["B", 0.3358, 0.3796, 0.7959], ["O", 0.6046, 0.8648, 0.8212], ["B", 0.8907, 0.7075, 0.8413], ["B", 0.3212, 0.34, 0.5358], ["B", 0.018, 0.1223, 0.8197], ["B", 0.7284, 0.7092, 0.8921], ["O", 0.3733, 0.9375, 0.6003], ["B", 0.8482, 0.253, 0.7875], ["O", 0.3761, 0.8696, 0.9828], ["O", 0.0646, 0.8007, 0.8896], ["B", 0.0991, 0.1902, 0.7292], ["O", 0.9485, 0.1981, 0.8001], ["B", 0.1556, 0.9858, 0.7117], ["Al", 0.3018, 0.1078, 0.5078], ["O", 0.4727, 0.948, 0.725], ["O", 0.9847, 0.6396, 0.8303], ["Al", 0.7921, 0.1964, 0.5687], ["O", 0.2554, 0.5752, 0.6466], ["O", 0.3109, 0.6109, 0.7477], ["O", 0.6368, 0.1318, 0.4171], ["O", 0.8657, 0.1847, 0.5251], ["O", 0.116, 0.6336, 0.6003], ["O", 0.861, 0.9649, 0.8954], ["O", 0.7104, 0.6399, 0.9239], ["O", 0.156, 0.6115, 0.9862], ["B", 0.3189, 0.9117, 0.6333], ["O", 0.3174, 0.6491, 0.5864], ["B", 0.2623, 0.6644, 0.7783], ["B", 0.2303, 0.6212, 0.6117], ["B", 0.572, 0.891, 0.7135], ["O", 0.7709, 0.0844, 0.8509], ["B", 0.1648, 0.8627, 0.8812], ["B", 0.5881, 0.5628, 0.4699], ["O", 0.3742, 0.9404, 0.6666], ["O", 0.5018, 0.5277, 0.5477], ["O", 0.4446, 0.2776, 0.9583], ["B", 0.3626, 0.3637, 0.9642], ["O", 0.4743, 0.0222, 0.4549], ["O", 0.0204, 0.7694, 0.7777], ["B", 0.3773, 0.2392, 0.8771], ["O", 0.1316, 0.1997, 0.4192], ["O", 0.1598, 0.622, 0.7947], ["B", 0.6219, 0.7647, 0.801], ["B", 0.9964, 0.266, 0.6731], ["O", 0.5848, 0.7154, 0.5368], ["O", 0.0758, 0.081, 0.9167], ["O", 0.5512, 0.9741, 0.8755], ["O", 0.2643, 0.259, 0.89], ["B", 0.8705, 0.0284, 0.8616], ["O", 0.0433, 0.2431, 0.9587], ["O", 0.988, 0.2976, 0.484], ["O", 0.2115, 0.8538, 0.6321], ["O", 0.5417, 0.7195, 0.9565], ["O", 0.2741, 0.3979, 0.9406], ["O", 0.0773, 0.6311, 0.4184], ["O", 0.1125, 0.8924, 0.6917], ["O", 0.2195, 0.0535, 0.9639], ["B", 0.155, 0.626, 0.4486], ["B", 0.1982, 0.2116, 0.7945], ["O", 0.7797, 0.7249, 0.4575], ["B", 0.6336, 0.6417, 0.9534], ["B", 0.3503, 0.5703, 0.6702], ["O", 0.2394, 0.6298, 0.8912], ["O", 0.586, 0.6547, 0.8059], ["B", 0.2183, 0.5043, 0.5029], ["O", 0.8597, 0.8908, 0.758], ["B", 0.3693, 0.9571, 0.7048], ["B", 0.3339, 0.4987, 0.7347], ["O", 0.7152, 0.3217, 0.5757], ["O", 0.762, 0.5156, 0.7703], ["O", 0.137, 0.1359, 0.8181], ["B", 0.0396, 0.7257, 0.9191], ["B", 0.7451, 0.8719, 0.749], ["O", 0.5736, 0.7895, 0.6935], ["B", 0.0562, 0.6776, 0.801], ["O", 0.653, 0.7973, 0.8841], ["O", 0.3834, 0.728, 0.8564], ["B", 0.1433, 0.1077, 0.4449], ["O", 0.2705, 0.9919, 0.7238], ["O", 0.0318, 0.7615, 0.6475], ["O", 0.5805, 0.1426, 0.8341], ["O", 0.3564, 0.2296, 0.5286], ["O", 0.6851, 0.5852, 0.5776], ["B", 0.229, 0.3619, 0.906], ["O", 0.2293, 0.7185, 0.4541], ["O", 0.1733, 0.2268, 0.7574], ["O", 0.9186, 0.4316, 0.4363], ["O", 0.2874, 0.278, 0.8105], ["O", 0.7371, 0.224, 0.8001], ["B", 0.9715, 0.2148, 0.5133], ["O", 0.3653, 0.4234, 0.9981], ["O", 0.4122, 0.9948, 0.5169], ["O", 0.2136, 0.8503, 0.8456], ["O", 0.2452, 0.0935, 0.4631], ["O", 0.3562, 0.396, 0.5683], ["O", 0.6969, 0.5547, 0.4861], ["O", 0.315, 0.7614, 0.7939], ["B", 0.2942, 0.676, 0.5487], ["B", 0.1737, 0.0221, 0.9291], ["B", 0.4597, 0.4505, 0.5769], ["O", 0.7735, 0.9506, 0.9571], ["O", 0.5477, 0.4724, 0.4481], ["O", 0.9136, 0.6689, 0.6006], ["O", 0.0917, 0.0881, 0.5922], ["B", 0.9152, 0.8226, 0.785], ["O", 0.5205, 0.4383, 0.6091], ["Al", 0.8047, 0.69, 0.5686], ["O", 0.2178, 0.9327, 0.9079], ["B", 0.9087, 0.3282, 0.457], ["O", 0.6481, 0.5616, 0.9825], ["O", 0.0495, 0.6058, 0.9145], ["B", 0.5178, 0.0808, 0.861], ["O", 0.8139, 0.257, 0.4486], ["O", 0.6802, 0.9382, 0.7255], ["O", 0.1578, 0.5245, 0.4688], ["O", 0.8589, 0.8035, 0.8195], ["O", 0.0439, 0.2756, 0.7091], ["O", 0.0518, 0.0277, 0.4467], ["B", 0.522, 0.6787, 0.6957], ["O", 0.4251, 0.5366, 0.8822], ["O", 0.0775, 0.1686, 0.5274], ["B", 0.3035, 0.7835, 0.8324], ["O", 0.4153, 0.1261, 0.8751], ["O", 0.8212, 0.4641, 0.7086], ["O", 0.4513, 0.3329, 0.8707], ["B", 0.604, 0.8778, 0.8603], ["O", 0.3217, 0.783, 0.5345], ["O", 0.5209, 0.6633, 0.4737], ["O", 0.8745, 0.8901, 0.4149], ["O", 0.3491, 0.4817, 0.6969], ["B", 0.8397, 0.0093, 0.9305], ["Al", 0.3281, 0.9198, 0.5546], ["B", 0.6987, 0.1491, 0.8277], ["O", 0.0045, 0.7723, 0.9537], ["O", 0.7475, 0.4583, 0.6466], ["B", 0.8238, 0.4164, 0.6722], ["O", 0.7111, 0.0556, 0.5702], ["O", 0.9026, 0.3298, 0.6619], ["O", 0.559, 0.6011, 0.7222], ["O", 0.1511, 0.4376, 0.8895], ["B", 0.0091, 0.1534, 0.6137], ["O", 0.0525, 0.1909, 0.6483], ["O", 0.5506, 0.8607, 0.4901], ["O", 0.863, 0.3359, 0.7607]]}, "definitions": "The barrier for holes is the channel's valence edge less the insulator's, and that for electrons is the insulator's conduction edge less the channel's. By our own rule, the glass's valence edge passes over one filled level for every 20 anions, which in oxides usually puts it 0.2 to 0.7 eV under the highest, and with nitrogen can put it further. Its conduction edge passes over up to as many empty levels that are spread over fewer than ten atoms.", "run_times": ["r²SCAN and HSE06 on the channel's crystal in our DFT code (8 atoms): 44 s on 16 vCPUs (Intel Xeon).", "melt, quench and vibrations of the glass with PET-MAD, 6 runs (130 atoms): 1,109 to 1,446 s each on 4 vCPUs (Intel Xeon).", "r²SCAN relaxation of the glass in our DFT code, 6 runs (130 atoms): 233 to 2,054 s each on 16 vCPUs (AMD EPYC, Intel Xeon).", "levels of the glass in our DFT code, once with HSE06 and twice with dielectric-dependent PBE0, 6 runs (130 atoms): 219 to 491 s each on 16 vCPUs (AMD EPYC, Intel Xeon).", "melt and quench of the insulator on the channel with PET-MAD, 10 runs (264 atoms): 1,497 to 3,263 s each on 16 vCPUs (AMD EPYC).", "r²SCAN relaxation of the stack in our DFT code, 10 runs (264 atoms): 320 to 585 s each on 16 vCPUs (AMD EPYC, Intel Xeon)."]}